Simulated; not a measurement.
{"formula": "Ba4Sb2O", "space_group": "P2_1/m", "property": "Mössbauer parameters", "of": {"nucleus": "121Sb"}, "method": {"name": "r²SCAN+rVV10", "program": "dft", "known_error": "In our tests its isomer shifts missed 16 measured ones by 0.5 mm/s on average, and its quadrupole couplings missed 83 measured ones of various elements, three of them Sb's, by 10% in the median."}, "notes": ["The parameters are for atoms at rest. Velocities are for the γ ray of 37.13 keV. The coupling is eQVzz, for the ground level's tabulated quadrupole moment Q of −543 mb (Stone, IAEA, INDC(NDS)-0833, 2021). A site's number counts its element's sites in the structure's order.", "The isomer shift is against InSb, from the density at the nucleus by a straight line that is fitted to the measured shifts of 16 sites. In our tests that line put InSb itself at +0.47 mm/s, and not at zero. How well it ranks similar crystals hasn't been tested.", "Spin–orbit coupling is left out, which can move the gradients at and beside Sb. In our tests it moved some heavy elements' by next to nothing, and Bi's in Bi₂Se₃ by over half.", "Where the asymmetry is near 1, the signs and Vzz's axis say little.", "The remaining notes are on the crystal's structure and ground state.", "Without spin–orbit coupling, a narrow gap in r²SCAN+rVV10 of a compound of Sb, Te, Hg or Tl can be too wide as well as too narrow.", "With spin–orbit coupling a gap in r²SCAN+rVV10 is usually too narrow, so it needn't be nearer the real one than the gap without."], "structure": {"cell": {"a": 7.247, "b": 7.553, "c": 10.322, "beta": 111.2}, "sites": [["Ba", "2e", 0.0828, 0.25, 0.3531], ["Ba", "2e", 0.1272, 0.25, 0.9477], ["Ba", "4f", 0.4819, 0.5012, 0.7318], ["Sb", "2e", 0.7026, 0.25, 0.0406], ["Sb", "2e", 0.8019, 0.25, 0.5843], ["O", "2e", 0.2955, 0.25, 0.211]], "relaxed_in": "r²SCAN+rVV10", "starting_structure": "a calculated one from the Alexandria database"}, "values": {"sites": {"Sb1": {"isomer_shift_mm_per_s": 1.15, "quadrupole_coupling_mm_per_s": -2.69, "Vzz_1e21_V_per_m2": 6.14, "asymmetry": 0.56, "Vzz_axis": "along b"}, "Sb2": {"isomer_shift_mm_per_s": 0.99, "quadrupole_coupling_mm_per_s": 4.58, "Vzz_1e21_V_per_m2": -10.4, "asymmetry": 0.86, "Vzz_axis": "at 33° to its shortest bond (to Ba)"}}, "mean_isomer_shift_mm_per_s": 1.07}, "ground_state": {"method": "r²SCAN+rVV10", "program": "dft", "energy_above_hull_meV_per_atom": 63, "magnetic_order": "none"}, "notes_on_the_results": {"notes": ["By Löwdin's projections, Sb1's valence shell holds 1.53 s and 3.96 p electrons, of which the p orbital along the axis of Vzz holds 1.32 electrons, and the two across it 1.32 each on average; Sb2's valence shell holds 1.58 s and 4.05 p electrons, of which the p orbital along the axis of Vzz holds 1.38 electrons, and the two across it 1.34 each on average. These counts move charge from anions to cations, so they compare only between sites with like neighbours, and to about 0.03 electron. In our tests an imbalance of under 0.2 electron followed the gradient poorly. In a few test crystals an s electron was worth about −19 mm/s of shift, and a p electron +1.", "The remaining notes are on the crystal's structure and ground state.", "The crystal lies 63 meV per atom above another structure of this formula, one built by analogy with a form of Ba₄Bi₂O, in space group I4mm.", "Another structure of this formula, one from the Materials Project in space group I4/mmm, lies 59 meV per atom below the crystal."]}, "run_times": {"this_property": ["r²SCAN+rVV10 single point with electric field gradients (14 atoms, 72 k-points): 13 s on 16 vCPUs (AMD EPYC).", "r²SCAN+rVV10 single point (14 atoms, 72 k-points): 14 s on 16 vCPUs (AMD EPYC).", "Together these used 7.2 vCPU-minutes."]}}